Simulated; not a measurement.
{"formula": "Rb3LaSc2Se6", "space_group": "C2/m", "property": "electric field gradients and quadrupole couplings", "method": {"name": "r²SCAN+rVV10", "program": "dft", "known_error": "In our tests on 74 crystals, 83 quadrupole couplings of various elements lay typically 10% from the measured ones, and within 25% four times in five, though small ones can be far off."}, "notes": ["The gradients are for atoms at rest. Vzz is the tensor's principal value of largest size. A coupling is the size of eQVzz/h, for the isotope's tabulated quadrupole moment Q (Stone, IAEA, INDC(NDS)-0833, 2021). A site's number counts its element's sites in the structure's order.", "The remaining notes are on the crystal's structure and ground state.", "The gap in r²SCAN+rVV10 is typically 20 to 30% too narrow, by our tests."], "values": {"sites": {"Rb1": {"Vzz_1e21_V_per_m2": -6.74, "asymmetry": 0.08, "isotope": "87Rb", "quadrupole_coupling_size_MHz": 21.8, "highest_NQR_line_MHz": 10.9}, "Rb2": {"Vzz_1e21_V_per_m2": -6.26, "asymmetry": 0.05, "isotope": "87Rb", "quadrupole_coupling_size_MHz": 20.2, "highest_NQR_line_MHz": 10.1}, "La": {"Vzz_1e21_V_per_m2": 6.19, "asymmetry": 0.08, "isotope": "139La", "quadrupole_coupling_size_MHz": 30.8, "highest_NQR_line_MHz": 6.6}, "Sc": {"Vzz_1e21_V_per_m2": 0.31, "asymmetry": 0.27, "Vzz_axis": "at 60° to its shortest bond (to Se)", "isotope": "45Sc", "quadrupole_coupling_size_MHz": 1.66, "highest_NQR_line_MHz": 0.352}, "Se1": {"Vzz_1e21_V_per_m2": -4.78, "asymmetry": 0.38}, "Se2": {"Vzz_1e21_V_per_m2": -4.74, "asymmetry": 0.3}}}, "structure": {"cell": {"a": 7.185, "b": 12.447, "c": 8.229, "beta": 107.01}, "sites": [["Rb", "2a", 0, 0, 0], ["Rb", "4g", 0, 0.3392, 0], ["La", "2d", 0, 0.5, 0.5], ["Sc", "4h", 0, 0.1672, 0.5], ["Se", "4i", 0.2066, 0, 0.6912], ["Se", "8j", 0.2434, 0.3213, 0.6935]], "relaxed_in": "r²SCAN+rVV10", "starting_structure": "a calculated one from the Alexandria database"}, "ground_state": {"method": "r²SCAN+rVV10", "program": "dft", "energy_above_hull_meV_per_atom": 23, "magnetic_order": "none"}, "run_times": {"this_property": ["r²SCAN+rVV10 single point with electric field gradients (12 atoms, 108 k-points): 15 s on 16 vCPUs (Intel Xeon)."]}}